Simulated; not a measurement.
{"formula": "Ta2O5", "space_group": "C2/c", "property": "point defect", "of": {"defect": "Si on O's site", "site": ["O", "4e", 0, 0.1032, 0.25]}, "method": {"name": "HSE06 supercell at one k-point, with the atoms relaxed from where r²SCAN left them after a search in PBEsol, and corrected for its size, with r²SCAN's changes of energy in a larger supercell of 168 atoms", "program": "VASP 6.6.1, with our DFT code for the band gap and the permittivities, and pydefect 0.10.1 for the correction", "known_error": "This sort of defect wasn't checked systematically, but donors' levels deeper than 0.1 eV were 0.3 eV from measured ones on average, and anion vacancies' 0.5 eV; those tests had no larger supercell and no relaxation in the hybrid. This method failed a later check on impurities of many sorts, though it would have passed without the cases in Ge. It missed 11 of 52 measured levels, and we allowed at most a fifth. With each missed one put at a band edge, it was off by 17% of the gap on average, and a guess of mid-gap by 24%. That leaves out 54 more, which it hadn't settled or hadn't been run for. Of the 33 in hosts other than Ge it missed 2, and was off by 9%, against that guess's 24%."}, "notes": ["The remaining notes are on the crystal's structure and ground state.", "In a wide-gap oxide of Ti, V, Nb, Ta, Mo or W, the gap in r²SCAN is typically 0 to 15% below the measured edge of absorption, by our tests."], "caution": "Some of these results are doubtful; see the notes after them.", "structure": {"cell": {"a": 12.82, "b": 4.867, "c": 5.534, "beta": 103.83}, "sites": [["Ta", "8f", 0.1403, 0.2463, 0.2653], ["O", "4e", 0, 0.1032, 0.25], ["O", "8f", 0.1103, 0.4452, 0.975], ["O", "8f", 0.2049, 0.0707, 0.6276]], "relaxed_in": "r²SCAN", "starting_structure": "a calculated one from the Open Quantum Materials Database"}, "values": {"host_band_gap_eV": 4.7, "stable_charges": null, "transition_levels": [{"charges": "+4/+3", "above_valence_band_eV": 3.79, "below_conduction_band_eV": 0.91}, {"charges": "+3/+2", "above_valence_band_eV": 3.81, "below_conduction_band_eV": 0.89}, {"charges": "+2/+1", "above_valence_band_eV": null, "below_conduction_band_eV": null}, {"charges": "+1/-1", "above_valence_band_eV": null, "below_conduction_band_eV": null}, {"charges": "-1/-2", "above_valence_band_eV": null, "below_conduction_band_eV": null}]}, "ground_state": {"method": "r²SCAN", "program": "our DFT code", "energy_above_hull_meV_per_atom": 0, "magnetic_order": "none"}, "notes_on_the_results": {"notes": ["Charges from +4 to −2 were calculated, in a supercell of 70 atoms whose images lie 9.7 Å apart. There, at one mean-value k-point, away from Γ, VASP relaxed 154 defect structures with PBEsol, and then, with r²SCAN, the best at each charge that the defect held. A relaxation stops, often at its first step in the second functional, once it is predicted to gain under 4 meV more in the first or 8 meV in the second, and that gain is counted. One that runs out of steps may have up to 50 meV left. The size correction (after Kumagai and Oba) uses a static permittivity of 20 to 47 by axis. Each of three sites of O had its own search through the charges. The numbers here are for the site O1, on which the defect costs least in r²SCAN, to within 0.05 eV, at a charge of +1.", "VASP then relaxed the perfect cell and eight of the defect's structures in HSE06, on the same lattice. The perfect cell's atoms moved by up to 0.04 Å, which gained 0.08 eV, and the defect's structures were given the same moves beforehand. The valence-band top is the perfect cell's highest level, moved by r²SCAN's step from its k-point to the true top. The gap of 4.70 eV is HSE06's by our DFT code on r²SCAN's structure, plus the 0.01 eV by which relaxing widened it at the cell's k-point. These values leave out spin–orbit coupling, which narrows the ground state's gap by 0.04 eV.", "The study in r²SCAN has these doubts. The closed shell at a charge of 0 came out unstable beside a stable open one, from whose structure it wasn't started. So a lower form or spin of it may have been missed, and its energy and levels aren't settled. That charge may be the lowest in mid-gap, so the energy there isn't settled. The hybrid started only from its structures, so a level beside a charge of 0 isn't settled here either.", "With r²SCAN, VASP also relaxed the states that are stable or nearly so in a larger supercell, of 168 atoms whose images lie 12.8 Å apart, and corrected them likewise. That changed their energies by +0.36 eV at +4, +0.09 eV at +3, +0.34 eV at +2, +0.18 eV at 0, +0.15 eV at −1 and +0.02 eV at −2. HSE06 wasn't run in that cell, and its energies at those charges are given the same changes. A still larger cell might move a level by up to as much again, either way.", "Not every state passed its checks in the larger supercell: at a charge of +1, a carrier that was held in the first cell didn't stay localised there (in the form without the electron trapped). So that cell gives no settled energy at a charge of +1. Any figure for that charge is only rough, and takes its change from the nearest states that passed, as +0.26 eV at +1. That leaves the list of stable charges and the levels (+2/+1), (+1/−1) and (−1/−2) unsettled.", "At so high a charge as +4, a cell of twice the volume isn't known to be more accurate than the first, so what rests on its change there is less sure.", "As the Fermi level rises through the gap, the defect's charge seems to go from +4 to +3, then +2, then +1, then −1, then −2. (+4/+3) lies 3.79 eV above the valence-band top and 0.91 eV below the conduction-band bottom. (+3/+2) lies 3.81 eV above the valence-band top and 0.89 eV below the conduction-band bottom. (+2/+1) isn't settled, and came out 4.12 eV above the valence-band top and 0.59 eV below the conduction-band bottom. (+1/−1) isn't settled, and came out 4.42 eV above the valence-band top and 0.28 eV below the conduction-band bottom. It takes more than one electron at once (negative U), and there the charge 0 lies 0.14 eV higher. (−1/−2) isn't settled, and came out 4.46 eV above the valence-band top and 0.24 eV below the conduction-band bottom.", "At a charge of −2, it has 2 Ta at 2.34 Å and 2 O at 2.52 to 2.55 Å, where O had 2 Ta at 1.90 Å, and lies 1.0 Å off the site. At a charge of −1, with one unpaired electron and 60% of the atoms' spin on one Ta, it has 2 O at 1.75 to 1.80 Å, where O had 2 Ta at 1.90 Å (of which 2 Ta are now 2.39 to 2.72 Å away), and lies 1.4 Å off the site. At a charge of +1, with one unpaired electron and 63% of the atoms' spin on two Ta, it has 3 O at 1.69 to 1.74 Å, where O had 2 Ta at 1.90 Å (of which 2 Ta are now 2.63 to 3.17 Å away), and lies 2.0 Å off the site. At a charge of +2, it has 3 O at 1.70 to 1.73 Å, where O had 2 Ta at 1.90 Å (of which 2 Ta are now 2.65 to 3.30 Å away), and lies 2.0 Å off the site. At a charge of +3, with one unpaired electron and 70% of the atoms' spin on two Ta, it has 3 O at 1.70 to 1.75 Å, where O had 2 Ta at 1.90 Å (of which 2 Ta are now 2.77 to 3.43 Å away), and lies 1.9 Å off the site.", "The defect's own relaxation in HSE06 gained 0.04 eV at +4, 0.07 eV at +3, 0.09 eV at +2, 0.08 eV at +1, 0.07 eV at 0, 0.04 eV at −1 and 0.01 eV at −2.", "No figures are given for its capture of a hole at a charge of +3, since the larger supercell changed the energies of the two charges very unequally, but the atoms' relaxation between them was calculated only in the smaller one.", "That near the conduction-band bottom, and at so high a charge, (−1/−2) may not lie in the gap at all, given the error of the correction for the cell's size.", "The levels on the other sites are only for information, and are from r²SCAN's energies in the first supercell, counted from HSE06's valence-band top. On O2 it costs 0.36 eV less in mid-gap, and has (+4/+2) unsettled at 4.13 eV; (+2/0) at 4.28 eV; (0/−2) at 4.49 eV. On O3 it costs 0.13 eV more in mid-gap, and has (+4/+2) at 3.90 eV; (+2/−1) unsettled at 4.46 eV. So a lower state on another site may have been missed.", "No charge more positive than +4 was calculated, though it may reach one, so a level may be missing. At a charge of +1 and +2 it has moved so far that it is really an interstitial beside a vacancy. Only the nearest neighbours are listed, so longer bonds may be left out. An element's sites are numbered in the order in which the structure lists them.", "The charge +3 is stable by only 0.01 eV, which is within this method's error, so it may not be stable at all. In such a compound of Ta, HSE06's gap may be too wide as well as too narrow, and the levels' depths err with it."]}, "run_times": {"this_property": ["Our DFT code, r²SCAN single point (14 atoms, 60 k-points): 4 s on 4 vCPUs (AMD EPYC).", "Our DFT code, HSE06 single point with band energies (14 atoms, 36 k-points, bands at 7 k-points): 61 s on 16 vCPUs (AMD EPYC).", "Our DFT code, r²SCAN single point with band energies (14 atoms, 120 k-points, bands at 4 k-points): 8 s on 4 vCPUs (AMD EPYC).", "Our DFT code, r²SCAN DFPT Γ-point phonons, permittivity and Born charges with their ground state (14 atoms, 60 k-points, further k-points of its own for the field's response): 23 s on 16 vCPUs (AMD EPYC).", "pydefect, finite-size charge corrections, 156 runs: 2 to 5 s each on 4 vCPUs, summing to 6.7 min.", "Its runs, timed or not, include those on the perfect crystal, and the semilocal search for the defect's structures."]}}